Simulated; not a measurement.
{"formula": "CsGeI3", "space_group": "R3m", "property": "relaxed structure and ground state", "method": {"name": "r²SCAN", "program": "dft", "spin_orbit_shift_from": {"band gap": "r²SCAN+SOC", "formation energy": "r²SCAN+SOC"}, "in_general": "The crystal is relaxed with density functional theory in a plane-wave PAW code, using r²SCAN, a meta-GGA functional, with spin. DFT starts from a learned potential's guess (PET-MAD or PET-OMat) where that lies near the starting structure, and from the starting structure too where the guess goes far. A few collinear magnetic orders are tried wherever a moment survives, and the relaxation keeps the starting symmetry unless such an order lowers it. All this is at 0 K, for perfectly ordered crystals, without zero-point energy, spin–orbit coupling, a Hubbard U or long-range dispersion forces."}, "structure": {"cell": {"a": 8.443, "c": 10.825}, "sites": [["Cs", "3a", 0, 0, 0], ["Ge", "3a", 0, 0, 0.4659], ["I", "9b", 0.1637, 0.8363, 0.3405]], "relaxed_in": "r²SCAN", "starting_structure": "a measured one from the Crystallography Open Database", "before_relaxation": {"space_group": "R3m", "cell": {"a": 8.358, "c": 10.61}, "sites": [["Cs", "3a", 0, 0, 0], ["Ge", "3a", 0, 0, 0.4706], ["I", "9b", 0.1639, 0.8361, 0.3391]]}}, "values": {"volume_Å3_per_atom": 44.56, "density_g_per_cm3": 4.37, "formation_energy_eV_per_atom": -0.937, "cohesive_energy_eV_per_atom": 2.6, "band_gap_eV": 1.14, "least_direct_gap_eV": 1.14, "formation_energy_with_spin_orbit_eV_per_atom": -0.924, "band_gap_with_spin_orbit_eV": 1.05, "magnetic_order": "none"}, "measured": ["Measured at an unlisted temperature: a = 8.358 Å and c = 10.610 Å (Stoumpos et al., Journal of the American Chemical Society, 2015; COD 4123710). The relaxed volume is 4.1% larger. In the measured cell, the relaxed fractional coordinates put every atom within 0.05 Å of its measured place."], "notes_on_the_results": {"notes": ["Relaxed CsGeI₃: space group R3m, 5 atoms in the primitive cell, 44.56 Å³ per atom, 4.37 g/cm³", "Neighbours: Cs has 12 I (6 at 4.22, 3 at 4.32 and 3 at 4.39 Å) [CsI₁₂ cuboctahedron]. Ge has 6 I (3 at 2.75 and 3 at 3.35 Å) [GeI₃ trigonal pyramid]. I has 2 Ge at 2.75 and 3.35 Å (167° apart) and 4 Cs (2 at 4.22, 1 at 4.32 and 1 at 4.39 Å).", "Formation energy: −0.937 eV per atom, from bcc Cs (space group Im-3m), Ge (space group Fd-3m) and solid I₂ (space group Cmce).", "Magnetism: no moments survive from a start with parallel spins.", "Band gap (r²SCAN): 1.14 eV, direct, at the zone-boundary point k = (0, 0, 1.5). Here k is in the reciprocal axes of the conventional cell.", "Band gap in r²SCAN, with spin–orbit coupling: 1.05 eV, against 1.14 eV without it. With it the gap is direct, or nearly so.", "In r²SCAN the coupling raises the formation energy by 0.013 eV per atom, to −0.924."]}, "run_times": {"this_calculation": ["r²SCAN single point, 2 runs (5 atoms): 5 s (32 k-points) and 17 s (54 k-points, spin-polarised) on 4 vCPUs.", "r²SCAN relaxation, 2 runs (5 atoms): 83 s (54 k-points, 9 steps) and 1.9 min (196 k-points, 8 steps) on 4 vCPUs (Intel Xeon).", "r²SCAN single point with band energies, 2 runs (5 atoms, 54 k-points): 6 s (bands at 3 k-points) and 18 s (bands at 35 k-points) on 4 vCPUs.", "r²SCAN+SOC single point with band energies (5 atoms, 32 k-points, bands at 7 k-points): 43 s on 4 vCPUs (Intel Xeon).", "Together these used 19 vCPU-minutes."]}}